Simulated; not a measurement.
{"formula": "Mn3CoB4", "space_group": "Pm", "property": "relaxed structure and formation energy", "method": {"name": "r²SCAN", "program": "dft", "known_error": "On magnetic metals in our tests, it missed measured formation enthalpies by 0.08 eV per atom and volumes by 2% on average. Its competing phases and elements may have used one too. Put on one zero, their energies agreed within 0.13 meV per atom in nine of ten, but about one magnetic run in fifty ended in another state."}, "notes": ["A learned potential took the relaxation's first steps, and DFT finished it. No distortion of lower symmetry was looked for, except any that an order of spins or orbitals brings, so the crystal may be unstable against one.", "The hull is built from a list of measured and predicted phases of these elements, in the same method. Most of those were relaxed by a learned potential and then loosely by DFT, which in a few left the potential's cell as it was.", "In our tests the cohesive energies of 22 transition metals missed by 0.4 eV per atom on average, and a compound carries its elements' errors in proportion.", "The states at the Fermi level are averaged over about 0.1 eV.", "A label such as Mn1 counts that element's sites, in the structure's order.", "Our list of phases has no other structure of this formula, so none was compared.", "r²SCAN puts the magnetic metals Cr, Fe and Co too low in energy beside many of their compounds, so one that has been made can seem unstable, most of all where that element is among its competing phases. In our tests, the formation energies of CoSb, Co₂P, Zr₂Co, HfCo₂, FeGe, FeSi and Cr₃Si lay about 0.1 to 0.2 eV per atom above measured ones, but those of Pt's alloys with Cr or Fe (CrPt₃, FePt, FePt₃ and Fe₃Pt) lay about as far below.", "r²SCAN can give a metal moments that are too large, or that the real one lacks, and can choose the wrong order."], "values": {"formation_energy_eV_per_atom": -0.385, "energy_above_hull_meV_per_atom": 38, "cohesive_energy_eV_per_atom": 5.28, "band_gap_eV": 0.0, "states_at_fermi_level_per_eV_per_atom": 0.32, "unenhanced_sommerfeld_coefficient_mJ_per_K2_per_mol_of_atoms": 0.74, "density_g_per_cm3": 6.79, "volume_Å3_per_atom": 8.17, "magnetic_order": "ferromagnetic", "kind_of_order_is_decided_in_this_method": true, "net_moment_μB_per_formula_unit": 6.71, "dimensions_of_bonding": 3, "is_polar": true, "nearest_neighbours_Å": {"B–B": 1.8, "Co–B": 2.12, "Mn–B": 2.14}, "neighbours": {"Mn1": "7 B at 2.16 to 2.20 Å, 2 Co at 2.62 Å and 8 Mn at 2.62 to 2.98 Å", "Mn2": "7 B at 2.14 to 2.17 Å, 6 Mn at 2.60 to 2.98 Å and 4 Co (2 at 2.63 and 2 at 2.65 Å)", "Mn3": "7 B at 2.16 to 2.20 Å, 8 Mn (6 at 2.60 to 2.65 and 2 at 2.98 Å) and 2 Co at 2.90 and 2.91 Å", "Co": "7 B at 2.12 to 2.18 Å and 8 Mn at 2.62 to 2.91 Å", "B1, B2 and B3": "2 B at 1.80 to 1.81 Å (111 to 112° apart), 2 Co at 2.12 to 2.18 Å and 5 Mn at 2.14 to 2.20 Å", "B4": "2 B at 1.80 Å (112° apart), 1 Co at 2.13 Å and 6 Mn at 2.15 to 2.19 Å"}, "shortest_distances_of_other_pairs_Å": {"Co–Co": 2.98}, "lowest_mixture_of_other_formulas": [{"formula": "MnB", "space_group": "Pnma", "share_of_atoms": 0.75, "formation_energy_eV_per_atom": -0.468, "structure_is_from": "the Materials Project"}, {"formula": "CoB", "space_group": "Pnma", "share_of_atoms": 0.25, "formation_energy_eV_per_atom": -0.287, "structure_is_from": "the Materials Project"}], "energy_above_that_mixture_meV_per_atom": 38}, "structure": {"cell": {"a": 4.052, "b": 2.979, "c": 5.414, "beta": 90.5}, "sites": [["Mn", "1a", 0, 0, 0], ["Mn", "1a", 0.2516, 0, 0.5003], ["Mn", "1b", 0.4935, 0.5, 0.8519], ["Co", "1b", 0.754, 0.5, 0.352], ["B", "1a", 0.4966, 0, 0.1486], ["B", "1a", 0.7571, 0, 0.6363], ["B", "1b", 0.2605, 0.5, 0.217], ["B", "1b", 0.9886, 0.5, 0.7064]], "relaxed_in": "r²SCAN", "before_relaxation": {"source": "a calculated one from the Open Quantum Materials Database", "space_group": "Pm", "cell": {"a": 4.068, "b": 3.007, "c": 5.36, "beta": 90.25}, "sites": [["Mn", "1a", 0, 0, 0], ["Mn", "1a", 0.2507, 0, 0.503], ["Mn", "1b", 0.4944, 0.5, 0.8537], ["Co", "1b", 0.754, 0.5, 0.355], ["B", "1a", 0.4952, 0, 0.1495], ["B", "1a", 0.7572, 0, 0.6396], ["B", "1b", 0.2619, 0.5, 0.217], ["B", "1b", 0.9885, 0.5, 0.7092]]}}, "notes_on_the_results": {"notes": ["The formation energy is relative to antiferromagnetic δ-Mn (lower in r²SCAN than its usual form), ferromagnetic fcc Co (lower in r²SCAN than its usual form) and α-rhombohedral B.", "The relaxed crystal is itself among the listed phases, one from OQMD."]}, "run_times": {"relaxation_and_ground_state": ["The learned potential PET-OMat, first guess at the structure, which DFT may not use (8 atoms): 10 s on 4 vCPUs (AMD EPYC).", "r²SCAN single point, 2 runs (8 atoms): 11 s (144 k-points, spin-polarised) and 13 s (630 k-points, light settings) on 4 vCPUs (AMD EPYC).", "r²SCAN single point, 36 runs (spin-polarised): from 6 s (8 atoms, 660 k-points, light settings) to 41 s (16 atoms, 672 k-points) on 16 vCPUs (AMD EPYC), summing to 8.4 min.", "r²SCAN relaxation, 6 runs (spin-polarised): from 19 s (8 atoms, 540 k-points, 6 steps) to 61 s (16 atoms, 300 k-points, 7 steps) on 16 vCPUs (AMD EPYC), summing to 3.1 min.", "r²SCAN single point, 12 runs (spin-polarised, light settings): from 20 s (8 atoms, 630 k-points) to 3.7 min (16 atoms, 360 k-points) on 16 vCPUs (AMD EPYC), summing to 13 min.", "r²SCAN single point with band energies (8 atoms, 1,296 k-points, bands at 842 k-points, spin-polarised): 41 s on 16 vCPUs (AMD EPYC).", "Together these used 6.8 vCPU-hours."]}}